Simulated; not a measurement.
{"material": "amorphous Zr₅₁Si₄₉ oxynitride with 33% N", "nominal_atomic_percent": {"N": 20.85, "O": 42.34, "Si": 18.04, "Zr": 18.77}, "how_its_cells_were_made": "The learned potential PET-MAD-S 1.6 cooled 6 melts of about 98 atoms (starting temperature 3800 to 4400 K) at 84 to 97 K/ps, with its pressure corrected to DFT's, to 45% of their starting temperature, and then to 300 K in a few ps. VASP, in r²SCAN+rVV10 without spin, then relaxed each glass's atoms and volume at 0 K. Springs kept the hot anions from pairing. So fast a quench leaves more disorder than a real glass has, and the composition may really crystallise or unmix.", "cell": "Number 3 of 6. One cell's values scatter about the glass's.", "atoms_in_the_cell": {"N": 20, "O": 42, "Si": 18, "Zr": 18}, "structure": {"method": "A learned potential's quench, last relaxed in r²SCAN+rVV10 by our DFT code.", "cubic_cell_side_angstrom": 10.535, "positions_angstrom": {"N": [[3.77, 9.7, 1.85], [3.97, 5.04, 8.47], [6.43, 0.34, 2.04], [5.51, 3.75, 0.08], [4.89, 10.07, 7.86], [1.27, 6.51, 7.03], [4.74, 0.93, 10.42], [7.24, 2.18, 5.94], [6.27, 6.16, 10.22], [7.03, 0.71, 8.66], [5.93, 9.0, 0.02], [2.14, 10.16, 8.64], [3.01, 2.9, 9.94], [8.95, 4.99, 9.25], [4.64, 4.0, 4.27], [6.08, 4.46, 6.76], [8.45, 8.12, 9.57], [0.51, 9.55, 0.67], [2.58, 9.74, 6.11], [8.02, 2.4, 0.49]], "O": [[9.14, 6.2, 6.54], [3.63, 6.28, 5.35], [6.95, 5.75, 2.29], [0.28, 2.58, 9.48], [8.75, 2.61, 8.29], [1.43, 1.44, 0.85], [7.92, 9.83, 4.62], [8.23, 9.24, 7.04], [6.58, 7.37, 7.39], [3.49, 7.76, 7.67], [0.49, 5.28, 4.78], [7.99, 4.69, 4.71], [2.47, 2.71, 7.23], [6.6, 8.51, 2.82], [4.59, 6.79, 3.06], [9.12, 4.54, 2.4], [4.74, 1.42, 4.22], [10.31, 4.06, 7.02], [6.46, 2.94, 2.65], [10.23, 0.16, 7.65], [8.83, 6.98, 3.68], [1.13, 4.76, 9.05], [8.88, 6.41, 0.78], [3.93, 2.48, 1.95], [8.82, 9.31, 2.09], [2.08, 1.29, 4.76], [4.79, 2.33, 8.06], [9.19, 0.4, 10.05], [0.37, 2.61, 3.15], [2.14, 8.4, 3.57], [1.09, 4.06, 1.03], [4.74, 9.02, 4.6], [10.23, 1.35, 5.49], [2.58, 8.05, 10.44], [10.49, 8.28, 5.1], [0.25, 7.24, 9.44], [0.43, 0.0, 3.24], [8.52, 1.12, 2.85], [6.36, 7.0, 4.97], [2.63, 5.36, 2.98], [0.79, 6.82, 2.07], [3.55, 5.85, 0.37]], "Si": [[7.61, 10.01, 3.0], [0.58, 1.38, 4.12], [9.3, 6.62, 9.75], [1.47, 2.89, 0.03], [8.17, 5.49, 3.34], [8.2, 1.61, 9.5], [3.37, 9.43, 7.64], [4.38, 2.56, 0.38], [3.91, 5.46, 3.95], [5.24, 10.17, 1.01], [5.34, 0.88, 8.76], [7.32, 1.78, 1.92], [3.42, 3.38, 8.38], [10.22, 3.95, 8.72], [4.85, 5.24, 10.09], [0.13, 5.54, 6.33], [4.91, 2.73, 3.21], [5.56, 7.86, 3.88]], "Zr": [[5.08, 6.2, 6.91], [8.5, 0.61, 6.4], [10.46, 8.34, 3.05], [1.45, 0.89, 6.91], [0.59, 4.67, 2.81], [7.15, 7.58, 0.89], [8.01, 4.03, 6.6], [6.75, 8.97, 8.63], [8.22, 7.74, 5.69], [10.23, 9.32, 9.26], [7.54, 4.59, 0.53], [3.36, 10.27, 3.94], [2.8, 7.26, 1.75], [2.41, 10.14, 0.18], [10.1, 0.7, 1.39], [5.34, 2.72, 5.99], [1.96, 7.78, 5.63], [2.17, 6.46, 8.97]]}}, "density": {"method": "The volume that VASP's r²SCAN+rVV10 gave after the learned potential's quench.", "known_error": "It was 4% from the measured density (root mean square) in 45 oxide glasses and dense films.", "g_per_cm3": 4.4}, "thermal_conductivity": {"method": "Calculated by the harmonic theory of Allen and Feldman, in r²SCAN+rVV10 without spin, by our plane-wave PAW DFT code. That relaxed the cell's atoms again at its volume, to 0.003 eV/Å, and found its force constants by perturbation theory, at 500 eV and Γ. They were interpolated to 4×4×4 wavevectors, with the long-ranged forces of the Born charges. A mode's diffusivity sums its couplings to the others by the heat flux, and we gave that sum's delta function a Gaussian's standard deviation of 1.4 meV, which is four spacings of the lower half of the modes. The modes have Bose–Einstein statistics, and the structure is frozen at every temperature. Anharmonicity, the long free paths of sound waves, any electrons' heat and a film's interfaces are left out.", "known_error": "It usually reads low, and it failed its check on films. For about 55 bulk oxide glasses at room temperature, it gave a median 0.8 of the measured value, and 0.65 to 1.1 for eight in ten. About a quarter of those were measured as diffusivities, which we multiplied by our own heat capacities. For 19 oxide and nitride films the median was 0.8 too, but that range was 0.5 to 1.6, and it predicted the changes between one laboratory's films no better than assuming none. In–Zn and In–Ga–Zn oxides read 0.45 to 0.75, and no oxide of Hf or Zr could be checked. Other temperatures are nearly unchecked, and the cold values can be much lower still, as Si₃N₄'s was at 100 K.", "at_300_k_w_per_m_k": 0.926, "along_x_y_and_z_at_300_k_w_per_m_k": [0.893, 0.992, 0.893], "by_temperature_w_per_m_k": {"100 K": 0.429, "150 K": 0.613, "200 K": 0.749, "250 K": 0.85, "300 K": 0.926, "400 K": 1.03, "500 K": 1.09, "600 K": 1.13}}, "dielectric_response": {"method": "Perturbation theory in r²SCAN+rVV10 by our DFT code, on a shifted 2×2×2 mesh, with the ions' part from the harmonic modes at Γ. One soft mode can dominate that part in a cell.", "known_error": "These weren't themselves checked against measurements. In 356 oxide cells both constants were a median 2% above those of a method in VASP, whose static constant erred by about 25% against measured oxides. That one was 1.6 to 1.8 times too high for five of nine films with much La or Zr, and only 0.4 to 0.6 of the four highest measured constants, those of Nb₂O₅, SrTa₂O₆, LaLuO₃ and a bismuth borate.", "electronic_dielectric_constant": 4.5, "static_dielectric_constant": 17.7, "mean_born_charges_e": {"N": -2.76, "O": -2.3, "Si": 3.51, "Zr": 4.91}}, "run_times": ["r²SCAN+rVV10 relaxation, perturbation theory with a field and Allen–Feldman sums in our DFT code (98 atoms): 489 s on 16 vCPUs (AMD EPYC)."]}